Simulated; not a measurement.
{"formula": "FeCo3", "space_group": "P4/nmm", "property": "orbital make-up of the electronic states", "method": {"name": "r²SCAN, with Löwdin's projections of the states", "program": "our DFT code", "known_error": "In our tests on 61 crystals, our DFT code and VASP agreed within 0.05 eV on a centre and 1 point on a share nine times in ten, but another choice of orbitals often changes a share by 10 to 60% of itself, and typically moves a centre by 0.1 eV, or by 0.3 for an early metal's d and 0.7 for a metal's p."}, "notes": ["Our DFT code projects the states on free atoms' orbitals, made orthogonal by Löwdin's method, and our own script averages over energy, so counts and shares are approximate.", "A shell's centre is the mean energy of the middle 80% of its filled states, over all its element's atoms, and its marks are the means around their 10% and 90% points. Its count includes its share of the bonds, so a formally empty shell has one too.", "Energies are from the Fermi level, and states are counted down to −12 eV. A shell may have gaps between its marks, so its centre is a mean and needn't be a level. Weight in a distant band can pull a mark far out, and the centre too.", "Densities of states are of both spins, and are converged to about 5%, except beside narrow peaks and in dips. Those at the Fermi level are averaged over about 0.1 eV, so beside a steep edge they take in its tail.", "The rest of the states lies in shells that aren't named, such as most elements' outer s, or in no orbital, as between the atoms. Most metals' empty p shells aren't projected on, so their neighbours' counts and shares take in part of that weight.", "The remaining notes are on the crystal's structure and ground state.", "r²SCAN puts the magnetic metals Cr, Fe and Co too low in energy beside many of their compounds, so one that has been made can seem unstable, most of all where that element is among its competing phases.", "r²SCAN can give a metal moments that are too large, or that the real one lacks, and can choose the wrong order."], "structure": {"origin_choice": 2, "cell": {"a": 2.813, "c": 11.301}, "sites": [["Fe", "2c", 0.25, 0.25, 0.1879], ["Co", "2c", 0.25, 0.25, 0.4399], ["Co", "2c", 0.25, 0.25, 0.6863], ["Co", "2c", 0.25, 0.25, 0.9364]], "relaxed_in": "r²SCAN", "starting_structure": "a calculated one from the Alexandria database"}, "values": {"filled_shells": {"Fe 3d": {"electrons_per_atom": 6.7, "centre_eV": -3.32, "lower_mark_eV": -5.4, "upper_mark_eV": -1.6}, "Co 3d": {"electrons_per_atom": 7.7, "centre_eV": -3.12, "lower_mark_eV": -5.2, "upper_mark_eV": -1.4}}, "states_at_the_fermi_level_per_eV_per_atom": 0.7, "mean_states_per_eV_per_atom_in_ranges_from_the_fermi_level": {"−1.5 to 0 eV": 0.52, "−0.3 to 0 eV": 0.65, "0 to 0.3 eV": 0.83, "0 to 1.5 eV": 1.14}, "shares_at_the_fermi_level_percent": {"Co 3d": 76, "Fe 3d": 10, "the rest": 14}, "states_at_the_fermi_level_per_eV_per_atom_of_its_element": {"Fe 3d": 0.29, "Co 3d": 0.71}}, "ground_state": {"method": "r²SCAN", "program": "our DFT code", "energy_above_hull_meV_per_atom": 6, "magnetic_order": "ferromagnetic"}, "notes_on_the_results": {"notes": ["Within 1.5 eV of the Fermi level the density of states, per eV and atom and averaged over about 0.1 eV, is highest (1.83) at the upper end of that range. Within 1.5 eV of the Fermi level it is lowest (0.30) at −1.05 eV."]}, "run_times": {"this_property": ["Our DFT code, r²SCAN single point with density of states (8 atoms, 676 k-points, 3,174-point k-mesh for the density of states, spin-polarised): 51 s on 16 vCPUs (AMD EPYC)."]}}